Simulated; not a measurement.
{"formula": "Ag2Ga2SeS3", "space_group": "C2", "property": "phonon spectrum", "method": {"name": "harmonic phonons by finite displacements in r²SCAN", "program": "The DFT code for the forces and phonopy 4.13 for the interpolation, with our own scripts for the force constants and sums", "known_error": "In our tests of r²SCAN on insulators without moments, the highest optical frequency at Γ, without any longitudinal shift, was typically 1.3% from the measured one (91 crystals) and the entropy at 298 K 1.2% (62), with nine in ten within about 6 and 4%, but one soft polar mode was 30% too low."}, "notes": ["The force constants are from frozen waves at 6 distinct wavevectors, on a superlattice that is at least 11 Å across.", "The LO–TO splitting is from Born charges and ε∞ found by perturbation theory with r²SCAN.", "The optical frequencies at Γ are without the shift of the longitudinal modes.", "The sums over the modes are given whether or not the crystal survives to each temperature, and leave out anharmonicity and thermal expansion.", "An instability between the calculated wavevectors could be missed, as could a weak one to a uniform strain.", "The Debye temperature is that of a Debye spectrum with the same mean frequency, and can lie far from the usual one, which rests on the sound waves.", "The dispersion's lines are in the reciprocal axes of the conventional cell, and run from Γ up to the wave that doubles the primitive cell. A point with * is interpolated, which is least sure for the lowest branches, and can make a real mode imaginary. At ζ = 0 the longitudinal modes have their shift for that direction.", "Wavevectors q are in the reciprocal axes of the conventional cell.", "The remaining notes are on the crystal's structure and ground state.", "r²SCAN puts Cu's and Ag's filled d levels too high, so such a compound's gap is typically 0.6 to 1.1 eV too narrow, and can close."], "values": {"has_imaginary_modes": false, "highest_frequency_cm-1": 381, "optical_frequencies_at_gamma_cm-1": [26, 38, 56, 62, 92, 92, 139, 150, 156, 182, 211, 215, 229, 235, 244, 296, 313, 320, 349, 349, 353], "highest_longitudinal_frequency_at_gamma_cm-1": 381, "frequencies_at_zone_boundary_cm-1": {"q = (1, 0, 1/2)": [28, 40, 49, 53, 61, 69, 76, 92, 116, 132, 147, 150, 162, 194, 226, 230, 233, 247, 307, 314, 329, 351, 352, 366], "q = (1, 0, 0)": [29, 36, 48, 50, 53, 56, 79, 86, 126, 127, 144, 150, 163, 211, 214, 227, 245, 251, 304, 317, 327, 345, 360, 368], "q = (1/2, 1/2, 0)": [32, 38, 45, 53, 63, 68, 82, 91, 115, 130, 143, 146, 165, 213, 217, 229, 232, 247, 306, 311, 330, 347, 359, 364], "q = (0, 0, 1/2)": [34, 35, 48, 50, 60, 68, 84, 95, 109, 122, 141, 150, 176, 197, 221, 226, 243, 253, 290, 324, 334, 348, 352, 361], "q = (1/2, 1/2, 1/2)": [34, 38, 42, 46, 50, 51, 82, 89, 120, 130, 146, 157, 170, 211, 213, 229, 237, 250, 297, 315, 329, 345, 354, 362]}, "dispersion_cm-1": {"(ζ, 0, 0)": {"ζ = 0": [0, 0, 0, 26, 38, 56, 62, 92, 92, 139, 153, 156, 182, 215, 228, 229, 235, 247, 296, 314, 320, 349, 352, 377], "ζ = 1/4*": [12, 14, 29, 32, 39, 55, 64, 90, 92, 139, 152, 158, 178, 214, 223, 232, 236, 248, 297, 315, 319, 348, 353, 376], "ζ = 1/2*": [22, 25, 39, 43, 48, 54, 77, 88, 91, 139, 151, 160, 168, 212, 218, 230, 240, 249, 300, 317, 321, 347, 356, 373], "ζ = 3/4*": [27, 33, 48, 48, 51, 53, 81, 88, 105, 137, 149, 155, 163, 211, 215, 228, 244, 250, 303, 317, 325, 346, 358, 370], "ζ = 1": [29, 36, 48, 50, 53, 56, 79, 86, 126, 127, 144, 150, 163, 211, 214, 227, 245, 251, 304, 317, 327, 345, 360, 368]}, "(0, ζ, 0)": {"ζ = 0": [0, 0, 0, 26, 38, 56, 62, 92, 94, 141, 150, 156, 182, 211, 219, 232, 235, 244, 303, 313, 328, 349, 353, 372], "ζ = 1/4*": [21, 30, 38, 39, 51, 63, 68, 92, 92, 140, 143, 153, 176, 214, 219, 231, 232, 245, 304, 311, 330, 350, 355, 368], "ζ = 1/2*": [35, 41, 44, 50, 66, 70, 79, 94, 106, 135, 139, 146, 168, 212, 217, 230, 233, 246, 308, 309, 331, 348, 360, 363], "ζ = 3/4*": [34, 40, 50, 50, 55, 63, 81, 91, 122, 130, 144, 147, 163, 209, 216, 230, 239, 250, 305, 316, 328, 346, 361, 364], "ζ = 1": [29, 36, 48, 50, 53, 56, 79, 86, 126, 127, 144, 150, 163, 211, 214, 227, 245, 251, 304, 317, 327, 345, 360, 368]}, "(0, 0, ζ)": {"ζ = 0": [0, 0, 0, 26, 38, 56, 62, 92, 93, 139, 150, 157, 182, 215, 219, 229, 236, 255, 296, 320, 330, 349, 352, 359], "ζ = 1/8*": [13, 19, 29, 33, 40, 56, 63, 90, 93, 137, 149, 156, 181, 210, 221, 231, 235, 254, 296, 320, 331, 349, 352, 359], "ζ = 1/4*": [25, 30, 37, 44, 56, 59, 75, 87, 93, 133, 147, 155, 179, 204, 222, 230, 237, 254, 294, 322, 332, 348, 352, 360], "ζ = 3/8*": [32, 35, 44, 50, 58, 66, 84, 94, 97, 128, 143, 152, 177, 199, 222, 227, 241, 254, 292, 323, 333, 348, 352, 361], "ζ = 1/2": [34, 35, 48, 50, 60, 68, 84, 95, 109, 122, 141, 150, 176, 197, 221, 226, 243, 253, 290, 324, 334, 348, 352, 361]}}, "density_of_states": {"bin_width_cm-1": 20, "percent_of_modes": [0, 8, 14, 4, 8, 3, 5, 8, 4, 1, 6, 9, 5, 0, 2, 5, 5, 8, 4]}, "mean_frequency_cm-1": 179, "mean_frequency_by_element_cm-1": {"Ag": 70, "Ga": 178, "Se": 156, "S": 261}, "debye_temperature_of_the_mean_frequency_K": 344, "widest_gap_cm-1": 34, "branch_groups": [{"branches": 13, "range_cm-1": [0, 182], "kinetic_energy_percent": {"Ag": 44, "Ga": 29, "Se": 15, "S": 11}}, {"branches": 5, "range_cm-1": [194, 256], "kinetic_energy_percent": {"S": 57, "Se": 20, "Ga": 19}}, {"branches": 3, "range_cm-1": [290, 336], "kinetic_energy_percent": {"S": 74, "Ga": 25}}, {"branches": 3, "range_cm-1": [345, 381], "kinetic_energy_percent": {"S": 82, "Ga": 17}}], "zero_point_energy_meV_per_atom": 33.4, "vibrational_free_energy_meV_per_atom": {"50 K": 32, "100 K": 27, "200 K": 5, "298 K": -28, "600 K": -169, "1000 K": -416}, "vibrational_entropy_J_per_K_mol_atoms": {"50 K": 6.4, "100 K": 14.5, "200 K": 27.2, "298 K": 36.0, "600 K": 52.7, "1000 K": 65.3}, "isochoric_heat_capacity_J_per_K_mol_atoms": {"50 K": 8.6, "100 K": 15.0, "200 K": 21.0, "298 K": 23.0, "600 K": 24.4, "1000 K": 24.8}, "isochoric_specific_heat_at_298_K_J_per_g_K": 0.347, "mean_on_site_force_constant_N_per_m": {"Ag": 46, "Ga": 169, "Se": 138, "S": 145}, "rms_displacement_along_one_axis_at_298_K_Å": {"Ag": 0.173, "Ga": 0.108, "Se": 0.119, "S": 0.116}, "rms_displacement_along_one_axis_at_0_K_Å": {"Ag": 0.055, "Ga": 0.045, "Se": 0.045, "S": 0.053}, "rms_displacement_by_axis_at_298_K_Å": {"Ag": {"a": 0.175, "b": 0.18, "c": 0.158}, "Ga": {"a": 0.107, "b": 0.108, "c": 0.108}, "Se": {"a": 0.142, "b": 0.108, "c": 0.116}, "S": {"a": 0.116, "b": 0.112, "c": 0.112}}}, "structure": {"cell": {"a": 11.988, "b": 5.763, "c": 5.877, "beta": 118.54}, "sites": [["Ag", "4c", 0.135, 0, 0.871], ["Ga", "4c", 0.126, 0.4825, 0.3803], ["Se", "2a", 0, 0.7101, 0], ["S", "2b", 0, 0.2732, 0.5], ["S", "4c", 0.249, 0.2322, 0.2919]], "relaxed_in": "r²SCAN", "starting_structure": "a calculated one from the Materials Project"}, "ground_state": {"method": "r²SCAN", "program": "dft", "energy_above_hull_meV_per_atom": 3, "magnetic_order": "none"}, "notes_on_the_results": {"notes": ["The zone's boundary is listed only where a wave doubles the cell. The softest mode there has 65% of its kinetic energy on Ag, 17% on Se and 11% on Ga. Ag moves furthest."]}, "run_times": {"this_property": ["r²SCAN single point, 27 runs (8 atoms, 128 k-points): 17 to 25 s each on 4 vCPUs (AMD EPYC), summing to 9.8 min.", "r²SCAN single point, 87 runs (16 atoms, 64 k-points): 10 to 26 s each on 16 vCPUs (AMD EPYC), summing to 21 min.", "r²SCAN DFPT permittivity and Born charges with their ground state (8 atoms, 128 k-points, 726-point k-mesh for the density and further k-points of its own for the field's response): 1.9 min on 16 vCPUs (AMD EPYC).", "phonopy, phonon spectrum and thermal properties from given force constants (8 atoms): 3 s on 4 vCPUs (AMD EPYC).", "phonopy, phonon density of states from given force constants (8 atoms): 2 s on 4 vCPUs (AMD EPYC).", "phonopy, phonon dispersion from given force constants (8 atoms): 1 s on 4 vCPUs (AMD EPYC).", "Together these used 6.8 vCPU-hours."]}}